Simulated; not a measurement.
{"formula": "Gd2Sn2O7", "space_group": "Fd-3m", "property": "a calculation that gave no result", "of": {"calculation": "a slab", "settings": {"faces": 3, "most_electrons": 3000, "hybrid_electrons": 1650, "states": true, "thickness": 12, "hybrid": true}, "face": "(3 3 1)", "cut": "1 of 2"}, "method": {"name": "a slab, for the crystal as relaxed in r²SCAN", "program": "dft"}, "notes": ["The remaining notes are on the crystal's structure and ground state.", "The gap in r²SCAN is typically 20 to 30% too narrow, by our tests.", "r²SCAN can choose the wrong magnetic order, or give one to a crystal that really has none."], "structure": {"origin_choice": 2, "cell": {"a": 10.478}, "sites": [["Gd", "16c", 0, 0, 0], ["Sn", "16d", 0.5, 0.5, 0.5], ["O", "8a", 0.125, 0.125, 0.125], ["O", "48f", 0.4144, 0.125, 0.125]], "relaxed_in": "r²SCAN", "starting_structure": "a calculated one from the Materials Project"}, "ground_state": {"method": "r²SCAN", "program": "dft", "energy_above_hull_meV_per_atom": 0, "magnetic_order": "antiferromagnetic"}, "notes_on_the_results": {"notes": ["The slab of (3 3 1) gave no values. A run needed more time or memory than it was given."]}, "run_times": {"this_calculation": ["The learned potential PET-OMat, first guess at the structure, which DFT may not use (22 atoms): 7 s on 4 vCPUs (Intel Xeon).", "The learned potential PET-OMat, screening and relaxations of candidate slabs, 4 runs: from 2.3 min (at most 96 atoms, 1 face) to 5.4 min (at most 200 atoms, 4 faces) on 16 vCPUs (AMD EPYC), summing to 15 min.", "r²SCAN single point, 7 runs (spin-polarised, cell with vacuum): from 19 min (66 atoms, 48 k-points) to 6.0 h (176 atoms, 32 k-points) on 32 vCPUs, summing to 12 h.", "r²SCAN single point, 13 runs (spin-polarised): from 42 s (22 atoms, 90 k-points) to 33 min (22 atoms, 864 k-points) on 16 vCPUs, summing to 2.6 h.", "r²SCAN single point, 2 runs (22 atoms, spin-polarised): 40 s (36 k-points) and 75 s (42 k-points) on 4 vCPUs (AMD EPYC).", "r²SCAN single point, out of memory (176 atoms, 32 k-points, spin-polarised, cell with vacuum): 15 s on 16 vCPUs (AMD EPYC).", "r²SCAN relaxation in a fixed cell, 4 runs (spin-polarised, cell with vacuum): from 25 min (66 atoms, 20 k-points, 4 steps) to 9.5 h (132 atoms, 6 k-points, 15 steps) on 16 vCPUs (AMD EPYC), summing to 11 h.", "r²SCAN relaxation in a fixed cell (110 atoms, 20 k-points, spin-polarised, cell with vacuum, 11 steps): 2.3 h on 32 vCPUs (AMD EPYC).", "r²SCAN relaxation in a fixed cell, with its SCF unconverged (132 atoms, 6 k-points, spin-polarised, cell with vacuum): 2.8 h on 16 vCPUs (AMD EPYC).", "r²SCAN relaxation in a fixed cell, out of memory (132 atoms, 6 k-points, spin-polarised, cell with vacuum): 8 s on 32 vCPUs (AMD EPYC).", "r²SCAN single point with band energies (132 atoms, 12 k-points, bands at 17 k-points, spin-polarised, cell with vacuum): 59 min on 32 vCPUs (AMD EPYC).", "r²SCAN single point with band energies, 2 runs (22 atoms, bands at 1 k-point, spin-polarised): 21 s (16 k-points) and 38 s (3×3×3 k-mesh) on 4 vCPUs (AMD EPYC).", "HSE06 single point with band energies (22 atoms, 16 k-points, bands at 1 k-point, spin-polarised): 98 s on 16 vCPUs (AMD EPYC).", "HSE06 single point, out of memory (88 atoms, 6 k-points, spin-polarised, cell with vacuum): 35 s on 32 vCPUs (AMD EPYC).", "HSE06 single point (66 atoms, 6 k-points, spin-polarised, cell with vacuum): 87 min on 32 vCPUs (AMD EPYC).", "Together these used 813 vCPU-hours."]}}